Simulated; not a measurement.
{"formula": "Ga2SnGeS6", "space_group": "Fdd2", "property": "the band gap in LAK, TASK, mTASK or HLE17, semilocal stand-ins for a hybrid", "method": {"name": "a meta-GGA made for gaps, starting from the crystal as relaxed in r²SCAN+rVV10", "program": "VASP 6.6.1", "settings": {"functional": "LAK"}, "run_in": "LAK", "in_general": "Each meta-GGA is self-consistent on the ground state's structure and magnetic order, without spin–orbit coupling. Against measured gaps, our mean signed errors for s–p semiconductors and for insulators over 4.5 eV were: TASK +0.1 and −0.5 eV, mTASK +0.4 and +0.5, LAK −0.2 and −2.4, HLE17 −0.3 and −1.7, and r²SCAN −0.6 and −2.5. All were low for oxides with empty d shells, and TASK averaged −0.7 in oxides and fluorides. VASP gives the levels, and our own scripts find the band edges. Any check in GPAW calls Libxc through a wrapper of our own for LAK and HLE17, and makes some of its PAW files afresh."}, "structure": {"cell": {"a": 7.167, "b": 45.27, "c": 11.646}, "sites": [["Ga", "16b", 0.0075, 0.1844, 0], ["Ga", "16b", 0.0268, 0.1336, 0.2306], ["Sn", "16b", 0.04, 0.3256, 0.0976], ["Ge", "8a", 0, 0, 0.3129], ["Ge", "8a", 0, 0, 0.8022], ["S", "16b", -0.0021, 0.0397, 0.2031], ["S", "16b", 0.0135, 0.3695, 0.924], ["S", "16b", -0.0049, 0.1441, 0.8933], ["S", "16b", 0.0074, 0.2544, 0.1773], ["S", "16b", 0.0172, 0.0392, 0.6861], ["S", "16b", 0.0923, 0.1809, 0.1857]], "relaxed_in": "r²SCAN+rVV10", "starting_structure": "a calculated one from the Materials Project"}, "values": {"band_gap_in_LAK_in_eV": 1.82, "excess_of_the_least_direct_gap_over_the_band_gap_in_LAK_in_eV": 0}, "notes_on_the_results": {"notes": ["Band gap in LAK, by VASP, on the structure that r²SCAN+rVV10 gave: 1.82 eV, direct, at Γ.", "Band gap in r²SCAN+rVV10 itself, by our DFT code in the ground state: 1.51 eV, direct, at Γ."]}, "run_times": {"this_calculation": ["VASP, LAK ground state and band-edge search (40 atoms, 15 k-points): 1.8 h on 16 vCPUs (Intel Xeon)."]}}